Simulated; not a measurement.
{"fragment": "SiH4", "formula": "SiH4", "covered_by": "Cl*, 6 in the cell, or 5.7 a nm²", "face": "δ-Ni₂Si(100)", "about": "Part of a network of reactions for the thermal atomic layer deposition of Ni2Si on itself. The slab was cut from the crystal at rev-vdW-DF2's lattice (a = 5.016, b = 3.715, c = 7.040 Å), and is 6.9 Å thick, with its lowest 44% of atoms held and Ni outermost. In rev-vdW-DF2 it had the lowest surface energy, by only 1 to 3%, of 57 endings of 9 low-index faces that aren't polar, each in its smallest cell, at chemical potentials midway between those of the film's equilibria with its two neighbouring solids. In rev-vdW-DF2's tests of this slab with Cl, CO and an adatom, a finer k-mesh than the energies' moved an energy of adsorption by up to 0.007 eV (0.5%), a wider cell (where the site was the same) by 0.009 eV (0.7%), and more held layers by 0.07 eV (5.0%), where the percentages are of those energies' mean size. The film is taken to be this form of the crystal, though it may grow in another, or be amorphous.", "method": "Plane-wave PAW DFT in our DFT code. rev-vdW-DF2 made the structures and vibrations, from starts that learned potentials proposed, and r²SCAN+rVV10, optB88-vdW and RPBE are single points on those structures. optB88-vdW is close kin to rev-vdW-DF2, so their agreement shows little. RPBE has no dispersion, so it binds large fragments too weakly, to the slab and to each other. A star marks what is adsorbed. Energies are electronic, with no zero-point energy unless they say so. PET-MAD ran with D3 dispersion. The slab is Ni48Si24, with its lowest 32 atoms held, in a cell of 1.05 nm² by 27.5 Å, with a dipole correction. Its k-mesh is 2×2 shifted for structures and 3×3 for energies, which are extrapolated from a Gaussian smearing of 0.2 eV. Each energy had a search for lower electronic states. rev-vdW-DF2's also tested for a magnet, and the other methods have spin only where it found one. In a bond or a structure the slab's atoms are marked (s) and the layer's (l), and z is from the slab's highest atom under the layer alone. Atoms count as bonded within 1.22 times the sum of their covalent radii plus 0.1 Å, and hollows of different stacking aren't told apart. Wavenumbers are with the slab held still, so by the reduced mass the stretch of a bond to one of its atoms is too low, by up to about half where that atom is much the lighter. The layer is held still too, so the stretch of a heavy atom's bond to one of its light atoms can be several times too low. The layer's copies are spectators, and whatever the equation names is added to them. Every structure has that same count, which stay whole on the slab but are arranged anew, and its energy is taken against the layer alone, as its own search arranged it, which needn't be the lowest way. What is added can squeeze the spectators into the rest of a small cell, which can cost more than on a wide face at this coverage. Only a metal atom that is added, bare or in a complex, may bond to spectators, and not if one of its ligands is their like. Any other bond to one counts as another species, and so as another step. Whether such a layer would form, or last at a process's temperature, isn't tested here.", "the_layer_alone_in_rev-vdW-DF2": {"copies_by_their_bonds": {"Cl to 2 Ni": 4, "Cl to 1 Ni and 1 Si": 2}}, "known_errors": ["Against 9 binding energies of H, O and small molecules on Ru, Rh and Ir, derived from measurements, the mean absolute error was 0.33 eV (29% of the mean size) in rev-vdW-DF2, 0.49 (43%) in r²SCAN+rVV10, 0.33 (29%) in optB88-vdW and 0.29 (25%) in RPBE. In rev-vdW-DF2, all of them were too strong. RPBE's error is mostly that of NH₃ and two alkanes, which it binds too weakly or not at all. In rev-vdW-DF2, 7 differences between them of over 0.2 eV (0.61 on average) were 25% off, and 100% had the right sign. So rev-vdW-DF2 missed our pass mark (0.2 eV and 25%, with differences under 50% off and 85% right in sign). Trends between faces are barely tested. No measured case had a halogen, a precursor or a large ligand, or was on Mo or a compound.", "That check is of clean faces. Among spectators only two values were checked, water's binding among O on Ru and CO's barrier to burning among O on Rh (with 0.44 of a layer, against the measured 0.5), and the mean absolute error was 0.18 eV (20% of the mean size) in rev-vdW-DF2, 0.33 (37%) in r²SCAN+rVV10, 0.18 (21%) in optB88-vdW and 0.27 (30%) in RPBE. These are too few for a pass.", "A lower arrangement may exist. A fragment that is no step's reactant has seldom had such a start.", "Of 161 random states and tops on covered faces, a search twice as long from another seed found one lower by over 0.1 eV for 29 (18%), by 1.12 eV at most, and only a higher one for 25. It found one for 1 of the 2 that had none.", "In 14 random cases with no spin in the narrower cells, VASP's r²SCAN+rVV10 gave the saddles' heights over their two ends within 0.008 eV of this program's on average (1.0% of their mean size), and 0.04 eV at worst."], "search": "The learned potential PET-MAD relaxed 56 starts, and then 32 changes to the lowest. The starts brought the free molecule down onto the layer or into a hole in it, or took its poses from the clean face, so a lower form may lie behind a barrier. Some were set aside, as it broke up (2 starts). Another learned potential relaxed the lowest again. DFT relaxed 3 of the proposed structures.", "reaction": "SiH4(g) → SiH4*", "its_energy_eV": {"covered": {"rev-vdW-DF2": -1.42, "r²SCAN+rVV10": -1.74, "optB88-vdW": -1.32, "RPBE": -0.63, "range": "1.11 eV, 87% of their mean size (0.42 eV without RPBE)", "signs": "agree"}, "clean": {"rev-vdW-DF2": -1.7, "r²SCAN+rVV10": -2.01, "optB88-vdW": -1.55, "RPBE": -1.1}}, "rise_from_the_clean_face_eV": {"rev-vdW-DF2": 0.27, "r²SCAN+rVV10": 0.26, "optB88-vdW": 0.23, "RPBE": 0.47, "range": "0.24 eV, 78% of their mean size (0.04 eV without RPBE)", "signs": "agree"}, "entrance": "PET-MAD pressed the molecule through the layer onto the slab and lifted it off in several ways, and DFT relaxed only the highest point of the lowest one or two, with the height of its centre held and springs that keep its bonds from stretching far, which can raise it. A point whose layer then moved by over 0.8 Å is passed over, so the easiest way in may be lower. It lay 3.3 Å from the slab, and at -0.21 eV against the free molecule in rev-vdW-DF2. So no clear barrier over the gas was seen, but the potential may hide one further in.", "in_rev-vdW-DF2": {"bonded": "Si to 2 Ni; H to 1 Ni (×2)", "bonded_on_the_clean_face": "Si to 2 Ni; H to 1 Ni (×2)", "bonds_to_the_slab_Å": {"Si1–Ni(s)": [2.27, 2.38], "H3–Ni(s)": [1.56], "H5–Ni(s)": [1.55]}, "own_bonds_Å": {"Si1–H2": 1.49, "Si1–H3": 1.71, "Si1–H4": 1.49, "Si1–H5": 1.73}, "bader_charge_e": 0.14, "bader_charges_e": {"Si1": 2.2, "H2": -0.62, "H3": -0.41, "H4": -0.62, "H5": -0.4}, "work_function_eV": {"the_layer_alone": 5.86, "with_it": 5.54}, "wavenumbers_cm-1": "126 177 248 283 357 565 639 733 900 1041 1106 1644 1697 2178 2189", "to_the_nearest_spectators_Å": ["H3–Cl(l) 2.68", "H4–Cl(l) 2.93", "H2–Cl(l) 2.94"], "structure_Å": "Si1 0.00 0.00 1.65; H2 0.97 -0.75 2.48; H3 1.09 1.14 0.99; H4 -0.80 0.93 2.48; H5 -1.18 -1.25 1.40; Ni(s) 0.73 0.77 -0.48; Ni(s) -0.97 -1.03 -0.12; Cl(l) 2.89 3.05 1.53; Cl(l) -2.65 2.98 1.48; Cl(l) 3.11 -2.49 1.48"}, "run_times": ["a search for a fragment's layers with the learned potential PET-MAD (86 atoms): 2,637 s on 16 vCPUs (AMD EPYC).", "anneals by molecular dynamics, and relaxations with a learned potential, and not DFT (78 atoms): 63 s on one shared H100.", "relaxations with a learned potential, and not DFT, 2 runs (78 to 83 atoms): 1 s each on one shared H100.", "rev-vdW-DF2 relaxation of a slab in our DFT code, 7 runs (78 to 83 atoms): 54 to 314 s each on 16 vCPUs (AMD EPYC, Intel Xeon).", "rev-vdW-DF2 single point on a slab in our DFT code, with a search for lower electronic states, 7 runs (78 to 83 atoms): 24 to 1,089 s each on 16 vCPUs (AMD EPYC, Intel Xeon).", "a search for a fragment's poses with the learned potential PET-MAD (77 atoms): 276 s on 16 vCPUs (AMD EPYC).", "a search for a fragment's poses among spectators with the learned potential PET-MAD (83 atoms): 571 s on 16 vCPUs (Intel Xeon).", "r²SCAN+rVV10 single point on a slab in our DFT code, with a search for lower electronic states, 4 runs (78 to 83 atoms): 133 to 555 s each on 16 vCPUs (AMD EPYC, Intel Xeon).", "optB88-vdW single point on a slab in our DFT code, with a search for lower electronic states, 4 runs (78 to 83 atoms): 56 to 125 s each on 16 vCPUs (AMD EPYC, Intel Xeon).", "RPBE single point on a slab in our DFT code, with a search for lower electronic states, 4 runs (78 to 83 atoms): 35 to 73 s each on 16 vCPUs (AMD EPYC, Intel Xeon).", "rev-vdW-DF2 force constants of an adsorbate by finite differences in our DFT code (83 atoms): 356 s on 16 vCPUs (AMD EPYC).", "rev-vdW-DF2 relaxation with a molecule's height held in our DFT code, with the learned potential PET-MAD choosing the steps, 2 runs (83 atoms): 80 to 96 s each on 16 vCPUs (AMD EPYC, Intel Xeon)."]}